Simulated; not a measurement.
{"material": "amorphous SiO₂/largely crystalline HfO₂ with an oxide layer of 50% Be and 50% P, at 3.6×10¹⁴ cations/cm²", "family": "thinner and thicker dipole layers between amorphous silica and largely crystalline hafnia", "design": {"dopant": "P", "codopant": "Be", "share": 50, "cations": 4}, "added_cations_1e14_per_cm2": {"Be": 1.81, "P": 1.81}, "method": "Learned potentials made this structure. NEP89 quenched the two films, and PET-MAD relaxed them, and then, with every mass set to 25 u, melted the middle of the stack at 5000 K, held it at 3200 K for 4.5 ps, cooled it to 1400 K in 9 ps and then to 100 K, and relaxed it. r²SCAN at 500 eV (PAW, Γ point, dipole correction) then relaxed it for up to 12 steps, towards 0.12 eV/Å. Atoms tagged 0 stayed where the potentials put them, and those tagged 2 moved as one body. The undoped stacks' and crystalline oxides' values were calculated beforehand in the DFT code, with the same PAW files. A threshold shift is the vacuum step of a blank, which is the same stack with a layer of HfO₂, less this stack's. In trials with P alone, at eight cations a cell, no chain of bonds joined the silica to the hafnia in 3 of 16 cells. The shift of such a cell is that of two separate faces with the oxide between them, and not of a bonded gate stack. The blank's layer has as many cations as this one. What HSE06 adds to the blank is taken from a blank with eight. No cell was tested for whether bonds still join the silica to the hafnia.", "check_against_measurements": "At this dose the method failed its check. With La, Al and Y, mean shifts from the blank were 0.165 V off, where predicting no shift gives 0.166, though the three came out in the measured order. From the stack with no layer, which wasn't the check's zero, they were 0.05 V off. The measured values were interpolated or scaled from other doses, and the other elements and quantities are unchecked at this one. No measured shift was compared for Be. No measured shift was compared for P.", "limits": "There is no silicon channel, gate metal or fixed charge, and the layer was put at the interface by hand. The potentials have no explicit long-range electrostatics. PET-MAD's energies favour large dipoles more than r²SCAN's do, so it probably exaggerates differences between layers. The slab's free faces can set its gap. The melt's height is fixed by an assumed volume for each oxide, which the added thickness mostly repeats.", "note": "This is one small glass. Its step scatters from glass to glass by 0.6 to 1.2 V, depending on the layer, so only the mean of many is a prediction. A state's shares are as the DFT code divides it among the atoms, and another division would give other shares.", "zero_of_the_shifts": "The blank only adds HfO₂ to HfO₂, which should shift nothing, yet its vacuum step lies 0.21 ± 0.05 V from that of the stack with no layer, for an unknown cause. So the zero of these shifts is unsure by about that much, and those from the blank were mostly more negative than the measured ones. This layer's mean shift is negative from the blank and positive from the stack with no layer, so the calculation doesn't show which way it moves a threshold.", "threshold_shift_of_all_cells_V": {"mean": -0.17, "standard_error": 0.089, "cells": 127, "mean_from_the_stack_with_no_layer": 0.041}, "r2SCAN": {"vacuum_step_hafnia_less_silica_eV": -1.744, "slab_gap_eV": 4.108, "highest_filled_state_shares": {"Si": 0.02, "O": 0.95, "Hf": 0.01, "P": 0.02, "Be": 0.0}, "lowest_empty_state_shares": {"Si": 0.0, "O": 0.38, "Hf": 0.62, "P": 0.0, "Be": 0.0}, "threshold_shift_V": 0.563, "largest_force_left_eV_per_angstrom": 0.094, "dopants": {"Be": {"effective_coordination_number": 3.66, "oxygen_bond_angstrom": 1.626, "share_of_its_oxygens_on_Si": 0.25, "share_of_its_oxygens_on_Hf": 0.88}, "P": {"effective_coordination_number": 3.91, "oxygen_bond_angstrom": 1.537, "share_of_its_oxygens_on_Si": 0.38, "share_of_its_oxygens_on_Hf": 0.5}}, "Si_O_Si_bridges": 43, "oxygens_on_one_Si": 10, "O_O_bonds": 0}, "structure_from_the_learned_potentials": {"cell_angstrom": [10.5, 10.5, 28.0], "elements": "Si O O O O O O O O O Si Si O Si O O O O O Si O O Si Si Si O O Si O O O O O Si Si Si Si O O O Si O Si O O Si O Si O O O O O O O Si Si O O Si O Si Si O O Si O O O O O Si Hf Hf O Hf Hf O O O Hf O Hf O O O O O O O O O O O Hf Hf O O O O O O O O O O O Hf O O O Hf O Hf Hf O Hf O O Hf O Hf Hf O O Hf O O Hf O O Hf Hf O Hf O O O Hf O Hf O O Hf O P O O O Be O O P O Be", "tags": "01001000000011111010000110011010001111010101011010101011001001100001111011121212221222222221112211222112122112121211121212221112211121211112122111111111111", "positions_angstrom": [[1.001, 0.464, 6.418], [0.722, 9.323, 10.345], [0.733, 9.462, 5.792], [10.414, 1.648, 6.077], [3.83, 5.632, 16.533], [9.079, 9.995, 8.756], [3.467, 5.588, 7.631], [7.79, 6.24, 5.43], [2.524, 7.428, 5.805], [0.857, 7.606, 7.743], [3.625, 1.691, 6.882], [9.263, 5.832, 6.013], [9.475, 9.556, 12.258], [4.638, 7.866, 10.795], [5.689, 2.532, 12.814], [10.206, 3.644, 10.929], [6.758, 5.628, 13.328], [1.061, 4.887, 7.98], [1.469, 10.322, 12.787], [0.24, 6.236, 8.373], [2.949, 3.075, 7.369], [9.174, 3.035, 8.11], [0.988, 7.881, 6.141], [9.538, 5.096, 10.771], [3.052, 5.194, 11.132], [4.939, 6.402, 5.482], [7.831, 2.153, 6.052], [2.156, 1.136, 13.54], [10.431, 6.208, 9.969], [4.55, 7.909, 7.562], [4.751, 1.647, 10.462], [6.599, 3.22, 8.11], [0.977, 0.293, 8.024], [2.572, 4.368, 8.243], [9.463, 2.191, 11.05], [0.063, 10.419, 9.311], [0.684, 6.2, 12.92], [5.161, 7.777, 12.327], [10.41, 6.859, 5.421], [6.148, 7.698, 14.781], [3.802, 6.824, 6.597], [8.013, 2.29, 10.285], [9.294, 2.764, 6.486], [8.155, 4.815, 9.92], [5.089, 1.95, 6.214], [6.356, 7.209, 13.262], [2.675, 4.317, 9.817], [7.906, 3.385, 9.087], [7.123, 10.3, 12.907], [3.947, 0.714, 8.116], [1.773, 5.314, 12.119], [9.305, 6.053, 7.637], [10.445, 1.22, 10.233], [6.349, 5.993, 7.592], [3.408, 6.768, 10.765], [4.43, 2.536, 11.826], [7.565, 9.588, 9.086], [6.233, 4.165, 5.655], [0.841, 7.759, 12.532], [6.339, 5.727, 5.986], [6.504, 0.295, 8.86], [4.908, 0.389, 9.43], [0.566, 9.258, 11.981], [2.498, 0.951, 5.97], [7.126, 8.416, 8.067], [6.422, 2.822, 6.523], [9.533, 4.225, 5.761], [9.608, 5.678, 12.368], [5.745, 7.14, 9.866], [4.197, 4.186, 11.682], [4.49, 9.422, 10.194], [5.906, 7.376, 8.297], [2.024, 3.249, 18.423], [9.567, 2.27, 14.41], [6.484, 2.007, 15.541], [8.849, 7.074, 22.151], [5.254, 8.634, 18.45], [1.845, 8.329, 20.566], [3.539, 9.692, 18.927], [1.848, 0.354, 20.761], [3.598, 9.741, 21.05], [5.348, 8.329, 20.568], [7.328, 0.459, 16.422], [0.101, 5.925, 22.574], [3.598, 3.118, 22.521], [8.848, 5.602, 20.765], [0.098, 8.364, 22.523], [5.346, 3.078, 20.565], [7.094, 3.117, 22.521], [7.097, 8.367, 22.526], [3.599, 0.678, 22.575], [7.107, 9.385, 18.993], [4.286, 3.274, 16.995], [7.973, 8.856, 16.632], [3.598, 4.489, 21.05], [0.098, 9.739, 21.053], [3.086, 0.714, 14.807], [8.948, 0.717, 15.35], [0.098, 3.116, 22.519], [7.097, 0.677, 22.579], [1.848, 3.079, 20.565], [8.237, 3.776, 14.014], [0.163, 3.928, 18.862], [3.599, 5.927, 22.577], [6.241, 6.895, 17.884], [8.847, 8.329, 20.568], [5.35, 0.353, 20.761], [8.782, 3.242, 18.297], [5.318, 10.085, 16.955], [5.347, 5.603, 20.762], [0.834, 5.878, 14.483], [7.097, 9.74, 21.055], [3.075, 1.876, 12.427], [1.849, 7.074, 22.148], [7.372, 6.875, 16.084], [7.152, 4.296, 18.842], [6.228, 3.564, 14.38], [8.847, 0.353, 20.766], [2.273, 1.462, 17.844], [5.348, 1.824, 22.148], [1.415, 6.472, 17.595], [8.848, 1.825, 22.15], [5.347, 7.074, 22.151], [7.096, 5.928, 22.575], [3.696, 7.238, 18.478], [3.372, 0.269, 16.679], [9.285, 1.746, 12.553], [0.098, 0.677, 22.575], [1.849, 1.826, 22.148], [0.07, 9.225, 18.803], [9.123, 6.619, 17.527], [1.934, 8.351, 18.372], [7.096, 4.49, 21.05], [1.012, 2.114, 14.134], [0.099, 4.49, 21.049], [6.454, 4.942, 16.176], [9.608, 3.735, 16.468], [2.237, 9.219, 16.661], [8.82, 8.392, 18.417], [1.851, 5.604, 20.758], [10.472, 5.568, 16.258], [3.594, 8.368, 22.52], [8.847, 3.078, 20.566], [5.487, 4.97, 17.913], [4.027, 4.002, 14.608], [3.505, 4.189, 16.0], [1.99, 4.004, 16.379], [7.576, 9.166, 10.661], [8.123, 1.473, 17.931], [8.369, 5.318, 13.665], [8.862, 6.124, 14.999], [3.449, 4.67, 18.886], [7.94, 9.329, 12.19], [7.774, 7.852, 12.687], [2.947, 6.036, 17.844]]}, "structure_after_r2SCAN": {"cell_angstrom": [10.5, 10.5, 28.0], "elements": "Si O O O O O O O O O Si Si O Si O O O O O Si O O Si Si Si O O Si O O O O O Si Si Si Si O O O Si O Si O O Si O Si O O O O O O O Si Si O O Si O Si Si O O Si O O O O O Si Hf Hf O Hf Hf O O O Hf O Hf O O O O O O O O O O O Hf Hf O O O O O O O O O O O Hf O O O Hf O Hf Hf O Hf O O Hf O Hf Hf O O Hf O O Hf O O Hf Hf O Hf O O O Hf O Hf O O Hf O P O O O Be O O P O Be", "tags": "01001000000011111010000110011010001111010101011010101011001001100001111011121212221222222221112211222112122112121211121212221112211121211112122111111111111", "positions_angstrom": [[1.001, 0.464, 6.418], [0.711, 9.316, 10.317], [0.733, 9.462, 5.792], [10.414, 1.648, 6.077], [3.824, 5.648, 16.34], [9.079, 9.995, 8.756], [3.467, 5.588, 7.631], [7.79, 6.24, 5.43], [2.524, 7.428, 5.805], [0.857, 7.606, 7.743], [3.625, 1.691, 6.882], [9.263, 5.832, 6.013], [9.47, 9.513, 12.251], [4.606, 7.875, 10.749], [5.644, 2.465, 12.751], [10.205, 3.642, 10.923], [6.75, 5.608, 13.219], [1.061, 4.887, 7.98], [1.452, 10.361, 12.722], [0.24, 6.236, 8.373], [2.949, 3.075, 7.369], [9.174, 3.035, 8.11], [0.988, 7.881, 6.141], [9.544, 5.092, 10.747], [3.066, 5.2, 11.092], [4.939, 6.402, 5.482], [7.831, 2.153, 6.052], [2.142, 1.195, 13.421], [10.438, 6.211, 9.964], [4.55, 7.909, 7.562], [4.752, 1.678, 10.398], [6.599, 3.22, 8.11], [0.977, 0.293, 8.024], [2.572, 4.368, 8.243], [9.468, 2.186, 11.03], [0.06, 10.422, 9.299], [0.701, 6.222, 12.857], [5.11, 7.772, 12.284], [10.41, 6.859, 5.421], [6.096, 7.64, 14.7], [3.802, 6.824, 6.597], [8.013, 2.291, 10.28], [9.294, 2.764, 6.486], [8.153, 4.817, 9.916], [5.089, 1.95, 6.214], [6.319, 7.183, 13.178], [2.668, 4.288, 9.813], [7.906, 3.385, 9.087], [7.142, 10.239, 13.014], [3.947, 0.714, 8.116], [1.792, 5.318, 12.083], [9.305, 6.053, 7.637], [10.453, 1.232, 10.203], [6.349, 5.993, 7.592], [3.387, 6.771, 10.687], [4.406, 2.563, 11.747], [7.565, 9.588, 9.086], [6.233, 4.165, 5.655], [0.886, 7.779, 12.487], [6.339, 5.727, 5.986], [6.504, 0.295, 8.86], [4.912, 0.395, 9.411], [0.561, 9.269, 11.947], [2.498, 0.951, 5.97], [7.126, 8.416, 8.067], [6.422, 2.822, 6.523], [9.533, 4.225, 5.761], [9.626, 5.697, 12.328], [5.751, 7.149, 9.866], [4.248, 4.225, 11.622], [4.478, 9.432, 10.168], [5.906, 7.376, 8.297], [2.027, 3.254, 18.19], [9.572, 2.275, 14.364], [6.545, 2.015, 15.43], [8.86, 7.098, 21.911], [5.275, 8.641, 18.212], [1.857, 8.352, 20.327], [3.563, 9.725, 18.688], [1.86, 0.377, 20.522], [3.609, 9.764, 20.811], [5.359, 8.352, 20.329], [7.362, 0.427, 16.257], [0.113, 5.948, 22.335], [3.609, 3.141, 22.282], [8.86, 5.625, 20.525], [0.11, 8.388, 22.284], [5.358, 3.102, 20.326], [7.106, 3.14, 22.281], [7.109, 8.39, 22.286], [3.611, 0.701, 22.335], [7.125, 9.409, 18.751], [4.232, 3.274, 16.803], [7.995, 8.81, 16.424], [3.61, 4.513, 20.811], [0.11, 9.763, 20.813], [3.145, 0.784, 14.629], [9.029, 0.678, 15.277], [0.11, 3.14, 22.28], [7.109, 0.701, 22.34], [1.86, 3.103, 20.326], [8.228, 3.748, 13.842], [0.167, 3.978, 18.606], [3.61, 5.95, 22.338], [6.252, 6.876, 17.723], [8.859, 8.352, 20.329], [5.362, 0.377, 20.521], [8.77, 3.22, 18.097], [5.334, 10.077, 16.728], [5.358, 5.627, 20.522], [0.859, 5.928, 14.421], [7.109, 9.763, 20.815], [2.998, 1.954, 12.275], [1.861, 7.097, 21.909], [7.385, 6.832, 15.935], [7.154, 4.291, 18.63], [6.239, 3.55, 14.252], [8.859, 0.376, 20.526], [2.252, 1.467, 17.636], [5.36, 1.848, 21.909], [1.425, 6.508, 17.416], [8.859, 1.848, 21.911], [5.359, 7.098, 21.911], [7.108, 5.951, 22.335], [3.702, 7.268, 18.254], [3.4, 0.295, 16.484], [9.3, 1.694, 12.515], [0.11, 0.7, 22.336], [1.861, 1.85, 21.909], [0.086, 9.252, 18.574], [9.13, 6.588, 17.395], [1.95, 8.391, 18.127], [7.108, 4.514, 20.81], [1.016, 2.157, 14.068], [0.111, 4.514, 20.81], [6.439, 4.909, 16.023], [9.609, 3.66, 16.257], [2.25, 9.259, 16.421], [8.847, 8.394, 18.203], [1.862, 5.628, 20.519], [10.491, 5.527, 16.152], [3.606, 8.391, 22.281], [8.859, 3.102, 20.327], [5.47, 4.975, 17.747], [4.01, 4.023, 14.423], [3.483, 4.218, 15.805], [1.961, 4.05, 16.182], [7.545, 9.239, 10.68], [8.138, 1.444, 17.792], [8.367, 5.289, 13.557], [8.872, 6.054, 14.89], [3.446, 4.699, 18.675], [7.934, 9.318, 12.204], [7.745, 7.818, 12.617], [2.952, 6.062, 17.647]]}, "run_times": ["melt and quench of 2 cells with the learned potential PET-MAD, 64 runs (155 atoms): 3,953 to 5,178 s each on 4 vCPUs (AMD EPYC).", "r²SCAN relaxation, 128 runs (155 atoms): 99 to 904 s each on 16 vCPUs (AMD EPYC, Intel Xeon).", "HSE06 single point, 3 runs (155 atoms): 358 to 512 s each on 16 vCPUs (AMD EPYC)."]}